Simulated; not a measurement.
{"what": "the F 1s, Ga 2p, Zn 2p and O 1s XPS lines at a defect", "defect": "a vacancy of O", "passivant": "F", "place": "6.4 Å into the amorphous InGaZnO₄ from interface 1, amorphous InGaZnO₄ under amorphous SiO₂", "stack": "amorphous SiO₂ on amorphous InGaZnO₄", "series": ["XPS lines: F at the O vacancy of amorphous InGaZnO₄ in a stack of amorphous SiO₂ on amorphous InGaZnO₄, by its depth at interface 1, amorphous InGaZnO₄ under amorphous SiO₂"], "model": "The clean cell has 245 atoms and is 11.0 × 11.0 Å in the plane. It repeats 14 Å of amorphous InGaZnO₄ and 12 Å of amorphous SiO₂, with no vacuum. The periodic stack has 14 Å of amorphous InGaZnO₄ and 12 Å of amorphous SiO₂, with two abrupt interfaces and no hydrogen. Both glasses were melted and quenched together, with walls to keep their cations from mixing, on the learned potential NEP89, and then annealed on the learned potential PET-MAD, while a restraint kept the layers from polarising along the normal. This one was chosen from 8 that r²SCAN relaxed, by their energies, gaps, built-in fields and odd coordinations. r²SCAN aged it by keeping whichever of 644 local disturbances lowered it, and relaxed its atoms and its period at a fixed area. The disorder of so small a cell leaves a built-in field of about 0.6 V/nm in the amorphous SiO₂, in r²SCAN. It is one model of many possible local structures.", "method": "XPS binding energies by ΔSCF in VASP 6.6.1, with plane waves to 420 eV and PAW potentials, in the screened hybrid HSE06, the meta-GGA r²SCAN and the GGA PBEsol, each self-consistent. A binding energy is the total energy with one core electron taken from one atom, less the ground state's, with the atoms held. The valence electrons relax about the hole. The hole is spherical and has no spin, and the other core electrons are frozen, so there are no multiplets, spin–orbit splittings, satellites or widths. The structures were relaxed beforehand in our DFT code's HSE06. The runs have the one k-point (¼, ¼, ¼). The electron leaves the cell, and the hole's periodic images are removed by this study's own solution of Komsa and Pasquarello's model, with the layers' calculated optical permittivities. That leaves a lone hole at its nearest interface, with the thick layer on each side going on for ever, and with any layer of under 8.5 Å between them as it is. No layer has free carriers. The defect has the lowest form that a search found near its site, from starts that were built by rule or proposed by learned potentials. It's named as it was built, and its bonds show what it became. Only a few of the added and near atoms have a hole. Most near ones were picked for a bond to an added atom or for the largest change of their potential in our DFT code, so they aren't typical. Each charge has the spin that a search for lower electronic states found in our DFT code, and keeps it with the hole. Of the charges that stayed at the defect, those given are up to three that HSE06 has lowest as the Fermi level crosses the upper half of the gap of amorphous InGaZnO₄, with the one at its top, and the neutral one of a bare O vacancy. None under −4 was tried, and those over +4 only for some impurities and added protons. The defect's own images are removed by that model too, with static permittivities, and its cell is lined up with the clean stack at the far atoms. The PAW files are F, Ga_d, In_d, O, Si_GW and Zn. VASP's warning from BRMIX comes once, as a charged cell's run starts from neutral atoms' densities, and is harmless there. Where mixing didn't settle, a run went on by direct minimisation, and any error from FEXCP is that first try's.", "known_errors": "Against measurements, this study's HSE06 values (r²SCAN's at metals) were off on average by 0.32 eV (28.4%) in 55 shifts of atoms at interfaces or defects (with the right sign in 50 of the 51 of 0.3 eV or more), 0.33 eV (12.1%) in 16 shifts between layers (with the right sign in 16 of the 16 of 0.3 eV or more) and 0.42 eV (42% of a typical shift of 1 eV) in 38 lines counted from another element's or from a metal's Fermi level. Our marks are 25% with nine right signs in ten for each of the first two groups, and 0.5 eV for the third. By those, the first misses. Without GeO₂'s values, whose miss led us to change Ge's PAW file, the first group was 0.29 eV (26.6%) off, and the first misses. 49 more measured values have no calculated one. A measured peak's assignment to a bonding is itself often inferred, and some were measured on another shell, as Ga's and Ge's 3d. Of the shifts in the first two groups, Ga's 6 were 0.39 eV (55%) off, too small; O's 12 were 0.50 eV (32.1%) off. As a test of the frozen core, HSE06's shifts between gas molecules were set against all-electron ΔSCF in PySCF: F 1s was, on average over 9 shifts, 0.05 eV (3%) off, mostly too large; Ga 2p was, on average over 2 shifts, 0.08 eV (5%) too large; Zn 2p was, on average over 2 shifts, 0.07 eV (5%) too small; O 1s was, on average over 15 shifts, 0.02 eV (1%) off. In r²SCAN, a cell of twice the area moved six shifts in three clean stacks by up to 0.04 eV (4% of a shift of 1 eV), and a 4 × 4 mesh of k-points by up to 0.01. A shift between two layers includes this model's interface dipole. Its error can only be judged from the band offsets, which have the functional's own error too. In our DFT code's HSE06 its barrier for holes from amorphous InGaZnO₄ into amorphous SiO₂, as a mean over its interfaces, is 0.81 eV (51%) under one laboratory's measurement. Over this study's defects the size checks average 0.02, 0.03 and 0.07 eV at charges 0, ±1 and ±2 (about 9, 3 and 6% of the initial-state changes), though far-reaching forms have none. At ±3 and ±4, where few have one, the correction for the defect's images averages 0.4 eV (25%). No higher charge has one, so those are the least sure. ", "conventions": "A shift is positive where the binding energy is higher, and counts from a layer's mean line in the clean stack: Ga 2p, Zn 2p and O 1s from that of the amorphous InGaZnO₄. A mean line is that of the layer's regular inner atoms, with their mean initial state and the mean screening of up to three of them. A shift's initial-state part is that of the core's Kohn–Sham level in the ground state, and its final-state part is the rest, which comes from how the hole is screened. Each binding energy is calculated as a difference from the same line in a gas, and put on an absolute scale by the measured F 1s at 694.23 eV in HF (as given in Huang, J. Chem. Theory Comput., 20, 7990, 2024), Zn 2p₃/₂ at 1029.1 eV in Zn (as given in J. Chem. Phys., 68, 696, 1978) and O 1s at 539.9 eV in H₂O (as given in Huang, J. Chem. Theory Comput., 20, 7990, 2024). A shift uses no measured value. The valence edge of amorphous InGaZnO₄ is its bulk's, at the layer's middle in the clean stack, in each functional's own bands, and a crystal's includes spin–orbit coupling. Its distance from this cell's last filled level is our DFT code's, with r²SCAN's for PBEsol. A measurement from the Fermi level is higher by that level's height over the edge. An IAO charge is an atom's charge in our DFT code's intrinsic atomic orbitals, in HSE06, without the hole. Atoms keep their numbers in the clean stack. A depth counts from the plane that divides two layers, which an interface's own atoms can lie on either side of. Interface 1 is amorphous InGaZnO₄ under amorphous SiO₂. Interface 2 is amorphous InGaZnO₄ over amorphous SiO₂. Added atoms follow the last. A change is an atom's binding energy with the defect, less its own in the clean stack. Places in Å count from the defect's centre, with z across the layers.", "mean_lines_of_the_clean_stack": [{"line": "Ga 2p", "layer": "amorphous InGaZnO₄", "inner_atoms": 13, "of_which_a_hole_counts_in_the_mean": 3, "shift_eV": "the zero", "Ga 2p binding energy from the valence edge of amorphous InGaZnO₄, less that of gaseous GaCl₃ from the vacuum, eV": {"HSE06": -11.17, "r²SCAN": -10.38, "PBEsol": -10.08}, "standard_deviation_of_their_initial_state_shifts_in_PBEsol_eV": 0.16, "slope_of_the_layer's_initial_state_shifts_along_z_in_PBEsol_eV_per_nm": -0.1, "part of the line that is screening by the other layers, in the continuum model, eV": 0.05}, {"line": "Zn 2p", "layer": "amorphous InGaZnO₄", "inner_atoms": 12, "of_which_a_hole_counts_in_the_mean": 3, "shift_eV": "the zero", "Zn 2p₃/₂ binding energy from the valence edge of amorphous InGaZnO₄, eV": {"HSE06": 1019.2, "r²SCAN": 1019.91, "PBEsol": 1020.07}, "standard_deviation_of_their_initial_state_shifts_in_PBEsol_eV": 0.22, "slope_of_the_layer's_initial_state_shifts_along_z_in_PBEsol_eV_per_nm": -0.1, "part of the line that is screening by the other layers, in the continuum model, eV": 0.05}, {"line": "O 1s", "layer": "amorphous InGaZnO₄", "inner_atoms": 48, "of_which_a_hole_counts_in_the_mean": 3, "shift_eV": "the zero", "O 1s binding energy from the valence edge of amorphous InGaZnO₄, eV": {"HSE06": 527.8, "r²SCAN": 528.65, "PBEsol": 529.04}, "standard_deviation_of_their_initial_state_shifts_in_PBEsol_eV": 0.29, "slope_of_the_layer's_initial_state_shifts_along_z_in_PBEsol_eV_per_nm": -0.1, "part of the line that is screening by the other layers, in the continuum model, eV": 0.04}, {"line": "O 1s", "layer": "amorphous SiO₂", "inner_atoms": 37, "of_which_a_hole_counts_in_the_mean": 3, "shift_eV": {"HSE06": 1.6, "r²SCAN": 1.64, "PBEsol": 1.53}, "O 1s binding energy from the valence edge of amorphous InGaZnO₄, eV": {"HSE06": 529.41, "r²SCAN": 530.29, "PBEsol": 530.57}, "standard_deviation_of_their_initial_state_shifts_in_PBEsol_eV": 0.22, "slope_of_the_layer's_initial_state_shifts_along_z_in_PBEsol_eV_per_nm": 0.53, "part of the line that is screening by the other layers, in the continuum model, eV": -0.09}], "the_same_atoms_in_the_clean_stack": [{"atom": "Ga16", "place": "5.9 Å into the amorphous InGaZnO₄ from interface 1", "bonds_angstrom": {"O62": 1.83, "O231": 1.838, "O128": 1.856, "O214": 1.875}, "iao_charge": 0.98, "Ga 2p shift, eV": {"HSE06": -0.3, "r²SCAN": -0.29, "PBEsol": -0.26}, "parts_of_PBEsol's_shift_eV": {"initial_state": -0.23, "final_state": -0.03}}, {"atom": "Zn48", "place": "6.2 Å into the amorphous InGaZnO₄ from interface 1", "bonds_angstrom": {"O78": 1.917, "O125": 1.945, "O231": 1.994, "O214": 2.002}, "iao_charge": 1.51, "Zn 2p shift, eV": {"HSE06": -0.5, "r²SCAN": -0.48, "PBEsol": -0.44}, "parts_of_PBEsol's_shift_eV": {"initial_state": -0.32, "final_state": -0.12}}, {"atom": "O214", "place": "5.6 Å into the amorphous InGaZnO₄ from interface 1", "bonds_angstrom": {"Ga7": 1.855, "Ga16": 1.875, "Zn48": 2.002}, "bond_angles_degrees": [89, 112, 129], "iao_charge": -0.91, "O 1s shift, eV": {"HSE06": 0.19, "r²SCAN": 0.19, "PBEsol": 0.17}, "parts_of_PBEsol's_shift_eV": {"initial_state": 0.0, "final_state": 0.17}}], "with_the_defect": [{"charge": "+1", "net_spin_moment_mu_B": 0, "Fermi levels at which our DFT code's HSE06 has it lowest of the charges that stayed at the defect, in eV over the valence edge of amorphous InGaZnO₄ where that layer comes nearest, in a gap of 2.62 eV": [0.0, 2.62], "place": "6.4 Å into the amorphous InGaZnO₄ from interface 1", "new_bonds_angstrom": {"Ga16–F246": 1.91, "In27–F246": 2.2, "Zn48–O114": 2.21}, "atoms_with_a_hole": [{"atom": "F246", "which": "added", "place": "6.4 Å into the amorphous InGaZnO₄ from interface 1", "bonds_angstrom": {"Ga16": 1.911, "In27": 2.203}, "bond_angles_degrees": [154], "iao_charge": -0.52, "F 1s binding energy from the valence edge of amorphous InGaZnO₄, eV": {"HSE06": 683.07, "r²SCAN": 683.94, "PBEsol": 684.0}}, {"atom": "Ga16", "which": "bonded to the added F", "place": "5.8 Å into the amorphous InGaZnO₄ from interface 1", "bonds_angstrom": {"O62": 1.802, "O214": 1.823, "O128": 1.827, "F246": 1.911}, "iao_charge": 1.07, "Ga 2p shift, eV": {"HSE06": 0.64, "r²SCAN": 0.59, "PBEsol": 0.54}, "parts_of_PBEsol's_shift_eV": {"initial_state": 0.47, "final_state": 0.07}, "change_eV": {"HSE06": 0.94, "r²SCAN": 0.88, "PBEsol": 0.81}, "parts_of_PBEsol's_change_eV": {"initial_state": 0.7, "final_state": 0.11}}, {"atom": "Zn48", "which": "2.6 Å from the defect's centre", "place": "6.2 Å into the amorphous InGaZnO₄ from interface 1", "bonds_angstrom": {"O78": 1.92, "O214": 1.935, "O125": 1.936, "O114": 2.205}, "iao_charge": 1.52, "Zn 2p shift, eV": {"HSE06": 0.17, "r²SCAN": 0.17, "PBEsol": 0.14}, "parts_of_PBEsol's_shift_eV": {"initial_state": 0.26, "final_state": -0.12}, "change_eV": {"HSE06": 0.67, "r²SCAN": 0.65, "PBEsol": 0.59}, "parts_of_PBEsol's_change_eV": {"initial_state": 0.58, "final_state": 0.01}}, {"atom": "O214", "which": "2.8 Å from the defect's centre", "place": "5.6 Å into the amorphous InGaZnO₄ from interface 1", "bonds_angstrom": {"Ga16": 1.823, "Ga7": 1.88, "Zn48": 1.935}, "bond_angles_degrees": [102, 106, 128], "iao_charge": -0.9, "O 1s shift, eV": {"HSE06": 1.02, "r²SCAN": 0.98, "PBEsol": 0.91}, "parts_of_PBEsol's_shift_eV": {"initial_state": 0.64, "final_state": 0.27}, "change_eV": {"HSE06": 0.84, "r²SCAN": 0.8, "PBEsol": 0.74}, "parts_of_PBEsol's_change_eV": {"initial_state": 0.64, "final_state": 0.1}}], "near_atoms_angstrom": {"F246": [0.0, 0.0, 0.0], "Ga16": [-0.54, -1.75, 0.55], "In27": [-0.2, 1.87, -1.15], "Zn48": [2.35, -1.01, 0.19], "O128": [-1.2, -1.24, 2.17], "O214": [1.15, -2.41, 0.79], "O225": [-1.84, 0.46, -2.13], "O125": [2.23, -0.63, -1.7], "O221": [0.34, 2.73, 0.97], "O121": [-1.99, 2.38, 0.16], "O62": [-1.86, -2.5, -0.43], "Ga9": [-1.34, 2.07, 1.99], "Zn58": [2.23, 2.13, 0.89], "O192": [1.95, 2.36, -1.14], "O78": [3.22, 0.49, 1.01], "Zn45": [-2.98, -1.13, -1.44], "O232": [0.45, 1.42, -3.25]}, "PBEsol's initial-state changes of the near atoms' lines, with no hole, eV": {"Ga16 2p": 0.7, "In27 3d": 0.51, "Zn48 2p": 0.58, "O128 1s": 0.39, "O214 1s": 0.64, "O225 1s": 0.38, "O125 1s": 0.17, "O221 1s": 0.29, "O121 1s": 0.2, "O62 1s": 0.24, "Ga9 2p": 0.16, "Zn58 2p": 0.18, "O192 1s": 0.3, "O78 1s": 0.23, "Zn45 2p": 0.27, "O232 1s": 0.24}}], "agreement_of_the_functionals_on_the_changes": {"margin": 0.1, "all methods": {"on_each_atom's_sign": {"agree": 3, "disagree": 0}, "on_each_pair's_order": {"agree": 2, "disagree": 0, "too_close_to_tell": 1}}, "r²SCAN against HSE06": {"on_each_atom's_sign": {"agree": 3, "disagree": 0}, "on_each_pair's_order": {"agree": 2, "disagree": 0, "too_close_to_tell": 1}, "mean_difference": -0.04, "mean_absolute_difference_as_percent_of_the_mean_size": 4.9, "mean_absolute_difference_in_changes_between_atoms_as_percent_of_their_mean_size": 14.8}, "PBEsol against HSE06": {"on_each_atom's_sign": {"agree": 3, "disagree": 0}, "on_each_pair's_order": {"agree": 2, "disagree": 0, "too_close_to_tell": 1}, "mean_difference": -0.103, "mean_absolute_difference_as_percent_of_the_mean_size": 12.7, "mean_absolute_difference_in_changes_between_atoms_as_percent_of_their_mean_size": 18.5}}, "median minutes for one hole on 32 CPUs, with each functional starting from the last one's orbitals": {"PBEsol": 7.2, "r²SCAN": 6.5, "HSE06": 62.9}, "run_times": ["single points of the ground state in VASP, in PBEsol, then r²SCAN, then HSE06, 2 runs (245 atoms): 3,887 to 4,713 s each on 32 vCPUs (AMD EPYC, Intel Xeon).", "single points with a core hole in VASP, in PBEsol, then r²SCAN, then HSE06, 19 runs (245 atoms): 2,854 to 10,545 s each on 32 vCPUs (AMD EPYC, Intel Xeon)."]}